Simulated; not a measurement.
{"formula": "Y2TaNbGe2", "space_group": "P-4m2", "property": "Bader charges", "method": {"name": "r²SCAN, with Bader's analysis of the density", "program": "our DFT code", "known_error": "In our tests on over 100 crystals, our DFT code's and VASP's mean charges of an element differed by 0.01 e in the median, and by about 0.3 e at most, in perchlorates, where our DFT code's match a calculation with all the electrons."}, "notes": ["A Bader charge is not an oxidation state: in a salt it's usually smaller, and in an alloy it also counts how the atoms share the space.", "Our own script averages the atoms' charges, and gives any maximum of the density on a bond between two like atoms of a non-metal or metalloid to those atoms.", "Electrons between the atoms, as in an electride, count as an atom's unless the density has a maximum there.", "The values leave out spin–orbit coupling.", "The remaining notes are on the crystal's structure and ground state.", "r²SCAN can give a metal moments that are too large, or that the real one lacks, and can choose the wrong order."], "values": {"mean_charges_e": {"Y": 1.51, "Ta": 0.37, "Nb": 0.43, "Ge": -1.9}, "mean_basin_volumes_Å3": {"Y": 17.4, "Ta": 18.9, "Nb": 17.6, "Ge": 27.9}}, "structure": {"cell": {"a": 4.009, "c": 7.897}, "sites": [["Y", "2g", 0, 0.5, 0.3527], ["Ta", "1a", 0, 0, 0], ["Nb", "1b", 0.5, 0.5, 0], ["Ge", "2g", 0, 0.5, 0.7582]], "relaxed_in": "r²SCAN", "starting_structure": "a calculated one from the Open Quantum Materials Database"}, "ground_state": {"method": "r²SCAN", "program": "our DFT code", "energy_above_hull_meV_per_atom": 4, "magnetic_order": "ferromagnetic"}, "run_times": {"this_property": ["Our DFT code, r²SCAN single point with Bader charges (6 atoms, 784 k-points, spin-polarised): 86 s on 4 vCPUs (AMD EPYC)."]}}